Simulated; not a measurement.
{"formula": "C2H3MnN9O", "space_group": "P2_1/c", "property": "electric field gradients and quadrupole couplings", "method": {"name": "r²SCAN+rVV10", "program": "dft", "known_error": "In our tests on 74 crystals, none a known magnet or with a U, 83 quadrupole couplings lay typically 10% from the measured ones, but small ones can be far off, and in four salts with nearly degenerate d orbitals Fe's Mössbauer splittings were mostly 1.6 to 3 times too large."}, "notes": ["The gradients are for atoms at rest. Vzz is the tensor's principal value of largest size. A coupling is the size of eQVzz/h, for the isotope's tabulated quadrupole moment Q (Stone, IAEA, INDC(NDS)-0833, 2021). A site's number counts its element's sites in the structure's order.", "The gradients are those of the magnetic state, whose order, uneven filling of the orbitals or slight distortion can give a site a gradient or an asymmetry that the structure's symmetry forbids. Where it makes a site's atoms differ, the largest is given. An NQR line leaves out the hyperfine field of that order, which would split it.", "Our tests had no ²H, and no ¹⁴N in a molecule. Where water or a CH₃, NH₃ or NH₄ group turns, a measured coupling is an average, and can be far smaller.", "The remaining notes are on the crystal's structure and ground state.", "Without a U, the gap in r²SCAN+rVV10 of a compound with moments on an open d shell can be several times too narrow.", "r²SCAN+rVV10 can choose the wrong magnetic order, or give one to a crystal that really has none."], "caution": "Some of these results are doubtful; see the notes after them.", "values": {"sites": {"Mn": {"Vzz_1e21_V_per_m2": -2.64, "asymmetry": 0.53, "Vzz_axis": "at 41° to its shortest bond (to O)", "isotope": "55Mn", "quadrupole_coupling_size_MHz": 21.1, "highest_NQR_line_MHz": 6.02}, "C1": {"Vzz_1e21_V_per_m2": -0.89, "asymmetry": 0.98}, "C2": {"Vzz_1e21_V_per_m2": 0.85, "asymmetry": 0.77}, "O": {"Vzz_1e21_V_per_m2": -11.7, "asymmetry": 0.82, "isotope": "17O", "quadrupole_coupling_size_MHz": 7.26, "highest_NQR_line_MHz": 1.98}, "N1": {"Vzz_1e21_V_per_m2": 6.59, "asymmetry": 0.74, "isotope": "14N", "quadrupole_coupling_size_MHz": 3.26, "highest_NQR_line_MHz": 3.05}, "N2": {"Vzz_1e21_V_per_m2": -7.5, "asymmetry": 0.77, "isotope": "14N", "quadrupole_coupling_size_MHz": 3.71, "highest_NQR_line_MHz": 3.49}, "N3": {"Vzz_1e21_V_per_m2": -8.2, "asymmetry": 0.73, "isotope": "14N", "quadrupole_coupling_size_MHz": 4.05, "highest_NQR_line_MHz": 3.78}, "N4": {"Vzz_1e21_V_per_m2": 6.97, "asymmetry": 0.58, "isotope": "14N", "quadrupole_coupling_size_MHz": 3.45, "highest_NQR_line_MHz": 3.08}, "N5": {"Vzz_1e21_V_per_m2": 6.74, "asymmetry": 0.95, "isotope": "14N", "quadrupole_coupling_size_MHz": 3.33, "highest_NQR_line_MHz": 3.29}, "N6": {"Vzz_1e21_V_per_m2": -9.3, "asymmetry": 0.44, "isotope": "14N", "quadrupole_coupling_size_MHz": 4.6, "highest_NQR_line_MHz": 3.96}, "N7": {"Vzz_1e21_V_per_m2": -6.98, "asymmetry": 0.98, "isotope": "14N", "quadrupole_coupling_size_MHz": 3.45, "highest_NQR_line_MHz": 3.43}, "N8": {"Vzz_1e21_V_per_m2": -8.21, "asymmetry": 0.67, "isotope": "14N", "quadrupole_coupling_size_MHz": 4.06, "highest_NQR_line_MHz": 3.72}, "N9": {"Vzz_1e21_V_per_m2": 6.68, "asymmetry": 0.67, "isotope": "14N", "quadrupole_coupling_size_MHz": 3.3, "highest_NQR_line_MHz": 3.03}, "H1": {"Vzz_1e21_V_per_m2": 3.25, "asymmetry": 0.12, "isotope": "2H", "quadrupole_coupling_size_MHz": 0.225, "highest_NQR_line_MHz": 0.175}, "H2": {"Vzz_1e21_V_per_m2": 2.94, "asymmetry": 0.15, "isotope": "2H", "quadrupole_coupling_size_MHz": 0.203, "highest_NQR_line_MHz": 0.16}, "H3": {"Vzz_1e21_V_per_m2": 2.65, "asymmetry": 0.27, "isotope": "2H", "quadrupole_coupling_size_MHz": 0.183, "highest_NQR_line_MHz": 0.15}}}, "structure": {"cell": {"a": 6.246, "b": 9.622, "c": 11.51, "beta": 115.73}, "sites": [["Mn", "4e", 0.1645, 0.1639, 0.1299], ["C", "4e", 0.1598, 0.5576, 0.9373], ["C", "4e", 0.3157, 0.725, 0.1092], ["O", "4e", 0.3335, 0.1828, 0.0006], ["N", "4e", 0.0113, 0.1334, 0.6532], ["N", "4e", 0.028, 0.0621, 0.2664], ["N", "4e", 0.0886, 0.0543, 0.7601], ["N", "4e", 0.1805, 0.6653, 0.5505], ["N", "4e", 0.1874, 0.0643, 0.3907], ["N", "4e", 0.2907, 0.5937, 0.0626], ["N", "4e", 0.272, 0.5615, 0.6366], ["N", "4e", 0.4484, 0.6064, 0.7396], ["N", "4e", 0.4855, 0.7412, 0.7258], ["H", "4e", 0.264, 0.1231, 0.9235], ["H", "4e", 0.3008, 0.2223, 0.4632], ["H", "4e", 0.3933, 0.5178, 0.1253]], "relaxed_in": "r²SCAN+rVV10", "starting_structure": "a measured one from the Crystallography Open Database"}, "ground_state": {"method": "r²SCAN+rVV10", "program": "dft", "energy_above_hull_meV_per_atom": 230, "magnetic_order": "antiferromagnetic"}, "notes_on_the_results": {"notes": ["By Löwdin's projections, Mn's d orbitals hold 5.22 electrons, and dxy + dx²−y² − (dxz + dyz)/2 − dz² is −0.03, with z along the axis of Vzz. These counts move charge from anions to cations, so they compare only between sites with like neighbours, and to about 0.03 electron. A positive imbalance makes Vzz more positive, but uneven p orbitals, which aren't counted, often outweigh it.", "Where the asymmetry is near 1, Vzz's sign and axis say little.", "The remaining notes are on the crystal's structure and ground state.", "Its volume ends 5% smaller than in the measured structure from which it began."]}, "run_times": {"this_property": ["r²SCAN+rVV10 single point with electric field gradients (64 atoms, 60 k-points, spin-polarised): 1.8 min on 16 vCPUs (AMD EPYC).", "r²SCAN+rVV10 single point (64 atoms, 60 k-points, spin-polarised): 2.2 min on 16 vCPUs (AMD EPYC).", "Together these used 64 vCPU-minutes."]}}